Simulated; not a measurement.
{"formula": "Cu2MgSiS4", "space_group": "Pmn2_1", "property": "relaxed structure and ground state", "method": {"name": "r²SCAN-L", "program": "VASP 6.6.1", "in_general": "The crystal is relaxed with density functional theory in VASP, a plane-wave PAW code, using r²SCAN-L, a meta-GGA functional that takes the density's Laplacian in place of the orbitals' kinetic energy, with spin. DFT starts from a learned potential's guess (PET-MAD or PET-OMat) where that lies near the starting structure, and from the starting structure too where the guess goes far. A few collinear magnetic orders are tried wherever a moment survives, and the relaxation keeps the starting symmetry unless such an order lowers it. All this is at 0 K, for perfectly ordered crystals, without zero-point energy, spin–orbit coupling, a Hubbard U or long-range dispersion forces. VASP gives the energies, forces and stresses, and our own optimiser moves the atoms and the cell, with the stress corrected for the finite cutoff. With moments it converges badly in VASP at these settings. In our tests on 16 small magnets a tenth of its runs failed, and only four crystals had a result after four or more hours on 16 CPUs. Four elements that it doesn't take here converged in it to energies that seem too low by over 0.1 eV per atom, and a compound could do the same.", "caveats": ["In our tests this functional took one or more elements, which it isn't run on, to energies that seem too low by over 0.1 eV per atom. A compound could do the same."]}, "structure": {"cell": {"a": 7.53, "b": 6.416, "c": 6.177}, "sites": [["Cu", "4b", 0.2473, 0.1781, 0], ["Mg", "2a", 0, 0.3445, 0.4881], ["Si", "2a", 0, 0.6779, 0.9906], ["S", "2a", 0, 0.3604, 0.8848], ["S", "2a", 0, 0.693, 0.337], ["S", "4b", 0.2292, 0.8378, 0.8698]], "relaxed_in": "r²SCAN-L", "starting_structure": "a measured one from the Crystallography Open Database", "before_relaxation": {"space_group": "Pmn2_1", "cell": {"a": 7.563, "b": 6.448, "c": 6.179}, "sites": [["Cu", "4b", 0.2474, 0.1775, 0], ["Mg", "2a", 0, 0.3456, 0.4927], ["Si", "2a", 0, 0.6773, 0.9934], ["S", "2a", 0, 0.3632, 0.8857], ["S", "2a", 0, 0.6917, 0.3361], ["S", "4b", 0.2286, 0.8357, 0.8725]]}}, "values": {"volume_Å3_per_atom": 18.65, "density_g_per_cm3": 3.42, "formation_energy_eV_per_atom": -0.794, "band_gap_eV": 1.98, "least_direct_gap_eV": 1.98, "magnetic_order": "none"}, "measured": ["Measured at an unlisted temperature: a = 7.563 Å, b = 6.448 Å and c = 6.179 Å (Liu et al., Journal of Solid State Chemistry, 2013; COD 1562593). The relaxed volume is 1.0% smaller. In the measured cell, the relaxed fractional coordinates put every atom within 0.02 Å of its measured place."], "notes_on_the_results": {"notes": ["Relaxed Cu₂MgSiS₄: space group Pmn2_1, 16 atoms in the primitive cell, 18.65 Å³ per atom, 3.42 g/cm³", "Neighbours: Cu has 4 S (1 at 2.29, 2 at 2.31 and 1 at 2.33 Å) [CuS₄ tetrahedron, angles 103 to 113°]. Mg has 4 S (1 at 2.42, 1 at 2.45 and 2 at 2.46 Å) [MgS₄ tetrahedron]. Si has 4 S at 2.14 Å [SiS₄ tetrahedron]. S1 has 1 Si at 2.14 Å, 2 Cu at 2.31 Å and 1 Mg at 2.45 Å. S2 has 1 Si at 2.14 Å, 2 Cu at 2.31 Å and 1 Mg at 2.42 Å. S3 has 1 Si at 2.14 Å, 2 Cu at 2.29 and 2.33 Å and 1 Mg at 2.46 Å. The shortest Cu–Mg distance is 3.61 Å, Cu–Si 3.70 Å, Cu–Cu 3.72 Å and Mg–Si 3.74 Å.", "Formation energy: −0.794 eV per atom, from fcc Cu (space group Fm-3m), hcp Mg (space group P6_3/mmc), Si (space group Fd-3m) and orthorhombic S₈ (space group Fddd).", "Magnetism: no moments survive from a start with parallel spins.", "Band gap (r²SCAN-L): 1.98 eV, direct, at Γ."]}, "run_times": {"this_calculation": ["VASP, r²SCAN-L single point (16 atoms, 3×3×3 k-mesh, spin-polarised, light settings): 4.4 min on 4 vCPUs (AMD EPYC).", "VASP, r²SCAN-L single point (16 atoms, 72 k-points): 2.7 min on 16 vCPUs (Intel Xeon).", "The learned potential PET-OMat, finite-difference Hessian to precondition DFT's relaxation (16 atoms): 12 s on 4 vCPUs (AMD EPYC).", "VASP, r²SCAN-L relaxation (16 atoms, 3×3×3 k-mesh, 3 steps): 5.6 min on 16 vCPUs (AMD EPYC).", "VASP, r²SCAN-L single point with band energies (16 atoms, 36 k-points, bands at 76 k-points): 5.5 min on 16 vCPUs (Intel Xeon).", "Together these used 4.0 vCPU-hours."]}}